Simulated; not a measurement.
{"material": "amorphous Si₈₁La₁₉ oxynitride with 16% N", "family": "silicate glasses and oxynitrides", "design": {"base": "Si", "second": "La", "second_percent": 19, "third": null, "third_percent": 0, "fourth": null, "fourth_percent": 0, "nitrogen": 16}, "nominal_atomic_percent": {"La": 6.87, "N": 10.21, "O": 53.61, "Si": 29.31}, "method": "One cell of this glass, which learned potentials quenched from the melt and DFT then relaxed. One cell's values scatter about the glass's. Springs kept the hot anions from pairing. So fast a quench leaves more disorder than a real glass has, and the composition may really crystallise or unmix. VASP then calculated the cells in r²SCAN+rVV10 at one k-point, without spin. A cell counts as relaxed if no force is over 0.15 eV/Å. A learned potential proposes how the ions follow a strain or a field, and directions in which it slides are pinned. That can leave one cell's modulus a fifth too high. The moduli are Voigt's averages, an upper bound. Neighbours are counted within 1.32 times the cation's usual distance to its three nearest anions, and their means are over the cations. The mean bond length averages each kind of bond's median. The formation energy is from the elements' crystals and molecules, whose runs had their own cutoff and k-meshes, with no correction. The electrons' responses are plain r²SCAN's. The spectrum is of independent electrons on a finer mesh, with the empty bands raised by HSE06's shift. Tauc's line is fitted where α is 30,000 to 200,000 per cm, and no gap is given where it ends well below the cells' lowest transitions. The index is at 633 nm, from ε∞ in a finite field, with that spectrum's dispersion.", "check_against_measurements": {"summary": "Against measurements on dense films and bulk glasses of oxides and oxynitrides, this method's mean error, and its root-mean-square error in a change, were: density 1% low and 5% (45 cases); Young's modulus 18% low and 21% (29 cases); index 1% high and 3% (34 cases); dielectric constant κ 3% low and 37% (76 cases); Tauc gap 13% low and 23% (31 cases, and 1 with no value). Over amorphous materials of all sorts, they were 1% high and 2% for 50 bond lengths, and 1% high and 13% for 53 coordination numbers. No formation energy or thermal conductivity was compared.", "properties": {"density": {"bar": "met", "least_change_taken_as_resolved": "12%"}, "Young's modulus": {"bar": "missed, with an error in a change of 21% (23% among films), against a bar of 11% and 64% for predicting no change", "least_change_taken_as_resolved": "26%"}, "refractive index": {"bar": "missed, with an error in a change of 4.1% among films, against a bar of 3.5% and 19% for predicting no change", "least_change_taken_as_resolved": "7%"}, "dielectric constant κ": {"bar": "missed, with an error in a change of 37% (45% among films), against a bar of 15% and 90% for predicting no change", "least_change_taken_as_resolved": "57%"}, "Tauc gap": {"bar": "missed, with an error in a change of 23%, against a bar of 9% and 39% for predicting no change", "least_change_taken_as_resolved": "26%"}, "mean bond length": {"bar": "missed, with an error in a change of 2.7% among films, against a bar of 2% and 22% for predicting no change", "least_change_taken_as_resolved": "4%"}, "mean coordination number": {"bar": "missed, with an error in a change of 13% (15% among films), against a bar of 10% and 69% for predicting no change", "least_change_taken_as_resolved": "17%"}}}, "atoms_in_the_cell": {"La": 8, "N": 10, "O": 55, "Si": 29}, "density_g_per_cm3": 3.401, "youngs_modulus_gpa": 77.469, "mean_coordination": 4.649, "mean_bond_length_angstrom": 1.933, "formation_energy_ev_per_atom": -2.796, "bulk_modulus_gpa": 48.996, "shear_modulus_gpa": 31.327, "failures": [], "structure_from_the_learned_potential": {"cubic_cell_side_angstrom": 11.286, "positions_angstrom": {"La": [[4.882, 4.904, 7.208], [10.17, 8.351, 9.425], [7.463, 0.54, 10.139], [8.916, 4.125, 4.692], [1.655, 7.444, 1.584], [2.31, 4.203, 10.99], [4.212, 1.078, 8.485], [3.257, 8.851, 5.81]], "N": [[0.967, 1.002, 3.496], [4.621, 2.164, 3.543], [9.509, 5.326, 2.509], [10.857, 9.862, 7.493], [9.494, 5.16, 6.873], [0.517, 9.868, 2.254], [1.349, 9.843, 4.793], [3.159, 0.335, 1.814], [0.572, 0.384, 0.653], [4.769, 2.857, 1.185]], "O": [[4.313, 3.611, 9.756], [9.429, 4.172, 0.045], [0.324, 3.549, 4.206], [2.23, 1.991, 10.369], [6.972, 1.329, 2.098], [1.14, 0.052, 9.137], [1.363, 0.571, 6.506], [11.212, 3.811, 8.514], [8.533, 7.935, 1.836], [8.547, 10.7, 6.026], [2.755, 6.003, 9.046], [2.157, 5.414, 4.001], [2.069, 7.965, 7.441], [9.876, 9.321, 4.215], [4.201, 8.247, 9.612], [7.454, 8.459, 5.273], [6.822, 3.78, 2.908], [5.796, 10.389, 9.41], [5.409, 1.42, 10.431], [9.411, 0.22, 2.011], [10.829, 1.89, 10.177], [4.65, 5.339, 3.274], [7.164, 6.461, 7.154], [6.62, 1.403, 8.019], [3.254, 0.546, 5.03], [7.545, 10.504, 3.642], [6.859, 3.595, 10.786], [7.072, 4.023, 7.701], [5.35, 5.976, 9.168], [5.788, 8.578, 7.374], [3.295, 7.661, 3.315], [4.004, 6.488, 5.592], [3.862, 10.162, 7.744], [8.801, 10.759, 8.8], [2.671, 3.172, 5.225], [6.452, 4.742, 5.23], [2.205, 2.966, 2.165], [1.144, 7.911, 10.099], [8.559, 8.587, 7.552], [8.327, 2.416, 6.031], [8.059, 8.309, 10.453], [0.484, 5.312, 0.834], [9.86, 9.631, 0.3], [7.418, 10.233, 1.014], [7.15, 6.303, 3.263], [0.181, 6.376, 8.361], [7.52, 5.855, 0.662], [10.657, 1.336, 7.628], [0.432, 7.566, 3.451], [10.884, 3.021, 1.87], [0.932, 4.89, 6.343], [3.576, 6.265, 0.122], [4.66, 2.386, 6.469], [8.757, 2.569, 8.754], [8.348, 5.509, 9.416]], "Si": [[0.192, 9.103, 3.813], [11.049, 5.069, 7.471], [10.364, 2.441, 8.74], [7.82, 11.248, 2.259], [7.66, 2.469, 7.472], [7.996, 4.777, 10.848], [6.169, 5.096, 3.711], [4.948, 9.313, 8.622], [3.559, 6.269, 4.048], [0.367, 0.025, 7.673], [7.212, 8.038, 6.832], [1.552, 4.297, 4.984], [8.113, 5.304, 7.819], [9.219, 10.154, 7.387], [5.325, 2.97, 10.838], [3.905, 2.061, 5.087], [5.887, 2.526, 2.474], [8.408, 9.7, 4.75], [8.254, 6.327, 2.058], [1.625, 0.197, 4.928], [4.124, 6.639, 9.926], [0.757, 2.586, 2.917], [1.568, 0.024, 2.066], [10.406, 4.532, 1.337], [1.621, 7.175, 8.73], [10.637, 10.679, 1.287], [8.334, 8.918, 0.578], [0.935, 1.053, 10.434], [3.56, 1.911, 2.112]]}}, "structure_relaxed_by_dft": {"cubic_cell_side_angstrom": 11.288, "positions_angstrom": {"La": [[4.882, 4.923, 7.222], [10.184, 8.351, 9.411], [7.491, 0.559, 10.13], [8.924, 4.189, 4.677], [1.639, 7.445, 1.583], [2.376, 4.201, 11.064], [4.237, 1.06, 8.499], [3.236, 8.866, 5.827]], "N": [[0.945, 1.008, 3.508], [4.622, 2.183, 3.555], [9.532, 5.325, 2.49], [10.857, 9.854, 7.467], [9.51, 5.171, 6.89], [0.493, 9.874, 2.27], [1.345, 9.848, 4.781], [3.141, 0.34, 1.835], [0.568, 0.366, 0.646], [4.764, 2.855, 1.183]], "O": [[4.327, 3.589, 9.754], [9.448, 4.185, 0.023], [0.315, 3.578, 4.191], [2.197, 2.016, 10.389], [6.964, 1.328, 2.084], [1.128, 0.046, 9.148], [1.385, 0.556, 6.52], [11.237, 3.793, 8.504], [8.523, 7.931, 1.836], [8.531, 10.714, 6.027], [2.796, 6.007, 9.082], [2.16, 5.423, 3.98], [2.094, 7.97, 7.494], [9.858, 9.327, 4.215], [4.234, 8.249, 9.636], [7.442, 8.46, 5.267], [6.814, 3.79, 2.897], [5.833, 10.391, 9.396], [5.425, 1.401, 10.449], [9.394, 0.216, 1.989], [10.79, 1.864, 10.169], [4.655, 5.388, 3.242], [7.171, 6.456, 7.141], [6.625, 1.398, 7.994], [3.252, 0.555, 5.023], [7.53, 10.511, 3.634], [6.884, 3.566, 10.795], [7.07, 4.028, 7.692], [5.392, 5.97, 9.206], [5.776, 8.561, 7.371], [3.273, 7.688, 3.32], [3.985, 6.496, 5.595], [3.871, 10.161, 7.761], [8.833, 10.771, 8.806], [2.66, 3.18, 5.205], [6.392, 4.732, 5.237], [2.206, 2.967, 2.181], [1.14, 7.882, 10.149], [8.543, 8.604, 7.555], [8.31, 2.451, 5.985], [8.085, 8.273, 10.445], [0.51, 5.299, 0.838], [9.854, 9.616, 0.301], [7.408, 10.222, 0.997], [7.193, 6.278, 3.298], [0.208, 6.366, 8.385], [7.513, 5.839, 0.674], [10.668, 1.329, 7.61], [0.395, 7.563, 3.447], [10.892, 3.007, 1.85], [0.943, 4.911, 6.339], [3.612, 6.28, 0.156], [4.622, 2.411, 6.499], [8.761, 2.579, 8.713], [8.342, 5.516, 9.419]], "Si": [[0.172, 9.105, 3.822], [11.067, 5.07, 7.483], [10.366, 2.434, 8.724], [7.8, 11.241, 2.241], [7.654, 2.479, 7.439], [7.999, 4.774, 10.846], [6.158, 5.1, 3.714], [4.968, 9.311, 8.631], [3.555, 6.291, 4.043], [0.37, 0.011, 7.674], [7.207, 8.034, 6.829], [1.55, 4.315, 4.974], [8.118, 5.304, 7.82], [9.223, 10.159, 7.379], [5.341, 2.956, 10.843], [3.901, 2.072, 5.099], [5.884, 2.531, 2.476], [8.39, 9.708, 4.75], [8.263, 6.318, 2.059], [1.618, 0.2, 4.931], [4.167, 6.644, 9.958], [0.746, 2.586, 2.922], [1.549, 0.027, 2.076], [10.423, 4.521, 1.321], [1.643, 7.161, 8.772], [10.633, 10.673, 1.279], [8.327, 8.905, 0.567], [0.912, 1.058, 10.438], [3.562, 1.909, 2.125]]}}, "run_times": ["melt and quench on the learned potential PET-MAD-S 1.6 (with VASP's single points, to correct its pressure), 6 runs (97 to 102 atoms): 3,590 to 5,807 s each on 4 vCPUs (Intel Xeon).", "r²SCAN+rVV10 relaxation in VASP, 6 runs (97 to 102 atoms): 277 to 2,069 s each on 16 vCPUs (AMD EPYC, Intel Xeon).", "r²SCAN response to a field in VASP, 4 runs (97 to 102 atoms): 1,862 to 2,628 s each on 16 vCPUs (AMD EPYC, Intel Xeon).", "r²SCAN+rVV10 force constants in VASP, 4 runs (97 to 102 atoms): 566 to 1,679 s each on 16 vCPUs (AMD EPYC, Intel Xeon).", "r²SCAN+rVV10 elastic constants in VASP, 6 runs (97 to 102 atoms): 748 to 1,309 s each on 16 vCPUs (AMD EPYC, Intel Xeon).", "HSE06 levels in VASP, 4 runs (97 to 102 atoms): 173 to 858 s each on 16 vCPUs (AMD EPYC).", "r²SCAN optical spectrum in VASP, 4 runs (97 to 102 atoms): 578 to 1,614 s each on 16 vCPUs (AMD EPYC, Intel Xeon).", "r²SCAN response to a field in VASP (again, by damped steps, as the Born charges had missed their sum rule), 2 runs (97 to 100 atoms): 2,984 to 4,920 s each on 16 vCPUs (AMD EPYC)."]}